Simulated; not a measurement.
{"formula": "Sc8CSe4S3", "space_group": "R-3m", "property": "plasma frequency and Fermi velocity", "method": {"name": "r²SCAN", "program": "The DFT code and BoltzTraP2 26.3.1", "known_error": "In our tests on 28 metals, its plasma frequencies missed the measured ones by 13% in the median and were mostly too high, most of all in the magnets Fe and FeSn, at 1.7 and 2.6 times the measured."}, "notes": ["BoltzTraP2 interpolated the bands from 580 irreducible k-points. The sums over the Fermi surface are at 300 K, without spin–orbit coupling. The plasma frequency is Drude's, unscreened. All electrons are taken to have one mean free path λ, which isn't calculated. Correlations that make electrons heavier are left out."], "structure": {"cell": {"a": 7.413, "c": 18.566}, "sites": [["Sc", "6c", 0, 0, 0.2585], ["Sc", "18h", 0.1516, 0.8484, 0.0702], ["C", "3a", 0, 0, 0], ["Se", "3b", 0, 0, 0.5], ["Se", "9d", 0.5, 0, 0.5], ["S", "9e", 0.5, 0, 0]], "relaxed_in": "r²SCAN", "starting_structure": "a calculated one from the Alexandria database"}, "values": {"plasma_frequency_eV": 2.76, "rms_fermi_velocity_1e5_m_per_s": 3.9, "resistivity_times_mean_free_path_1e-16_ohm_m2": 27.3, "lowest_plasma_frequency_eV": 2.26, "highest_plasma_frequency_eV": 2.98, "resistivity_times_mean_free_path_along_best_axis_1e-16_ohm_m2": 23.8, "resistivity_times_mean_free_path_along_worst_axis_1e-16_ohm_m2": 38.4}, "ground_state": {"method": "r²SCAN", "program": "dft", "energy_above_hull_meV_per_atom": 15, "magnetic_order": "none"}, "notes_on_the_results": {"notes": ["The plasma frequency is 2.98 eV in the ab plane and 2.26 along c, with a root mean square of 2.76. On their own k-mesh, these sums have 0.35 states per eV and atom at the Fermi level.", "The resistivity times λ is 23.8 × 10⁻¹⁶ Ω m² in the ab plane and 38.4 along c, with a harmonic mean of 27.3."]}, "run_times": {"this_property": ["r²SCAN single point with band energies, 7 runs (16 atoms, 196 k-points): from 12 s (bands at 40 k-points) to 45 s (bands at 580 k-points) on 16 vCPUs (AMD EPYC), summing to 3.6 min.", "BoltzTraP2, band interpolation and Boltzmann transport, 4 runs (16 atoms): from 3 s (5 bands, 40 irreducible k-points) to 7 s (6 bands, 580 irreducible k-points) on 4 vCPUs (AMD EPYC), summing to 17 s.", "Together these used 59 vCPU-minutes."]}}